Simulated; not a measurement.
{"what": "Modifying a surface, as before an etch: added N, on bare Au(100)", "coverage": "12 N atoms in the cell, which is 8.9 per nm², or 3/4 for each (1×1) cell of the unreconstructed face", "series": "The coverage changes, through 1, 4, 8, 12, 16 and 24 in the cell.", "method": "Plane-wave PAW DFT in our DFT code, with a smooth cutoff centred on 570 eV, a Γ-centred 3×3 mesh, a dipole correction, and Gaussian smearing of 0.2 eV, extrapolated to zero. Slabs and gases were relaxed in r²SCAN+rVV10. RPBE and rev-vdW-DF2 are single points on the r²SCAN+rVV10 structures and lattice, and of those only rev-vdW-DF2 has dispersion. The cell keeps the untreated lattice, so a modified layer can be strained. Energies have no zero-point, thermal or spin–orbit terms, and none is a barrier. Each slab's energy had a search for lower electronic states, spin-polarised ones included. Each gas is the lowest of a few shapes, in each functional's own lowest spin, which needn't be the measured ground state.", "starting_surface": "Au₈₀, over 134.5 Å². The slab was cut from the bulk crystal, with 5 atomic layers. The lowest 2 are held at the bulk's places. It lacks any reconstruction that needs a larger cell or another number of atoms, which the real clean face can have.", "search": "Basin hopping with short anneals, on the learned potentials PET-MAD-XS and PET-MAD-S (1.6), which have no spin, tried 13,403 structures, with the added atoms on the surface, in its bonds and beneath it. From the lowest, 200 more were tried on another learned potential. In at least one round the lowest there didn't count, as part of its layer had come off or stood too high. The lowest structures on like materials, at a lower coverage (repeated at other sites) and with other added elements were also tried here, first on a learned potential. The surface's own atoms could move, but none was added or lost. A structure didn't count if a molecule had come off, if two like added atoms had bonded, if one lay among the held atoms, or if it stood over 6 Å above the starting top. DFT calculated 18 of them and relaxed 12, with PET-MAD-S choosing the optimiser's steps. DFT ranked them without spin, apart from the few that had a search for lower states. The lowest in this cell needn't be the real surface's form, nor one that it can reach.", "known_errors": "This kind's check against measurements passed for structures, and missed for energies and levels. In r²SCAN+rVV10, 25 bond lengths of adatoms on metals, Si and Ge were off by a mean 1.3% (0.03 Å), and the commonest site was right in all 30 layers, though for I on Ni(100) the lowest structure was a rebuilt one, and not the measured overlayer. It overbound H, O, Cl and I on metals by a mean 12% of the bond to the free atom (0.41 eV in 14 cases, against a mark of 8%), and by 28% in the four with a halogen. On those 14, rev-vdW-DF2 erred by 12% and RPBE by 5%. They take the lowest calculated coverage, which can be below the measured one. In r²SCAN+rVV10, eight changes of a work function, ionisation energy or electron affinity were off by a mean 38% (0.51 eV, against a mark of 25%), and 11 of 12 measured signs were right. The largest error was 87% (2.6 eV), for O on diamond, where the search found a rebuilt layer that the real surface needn't have. Against nine measured enthalpies of reactions among main-group gases, the bare electronic energies were off by a mean 2% (0.16 eV) in r²SCAN+rVV10, 8% in RPBE, 5% in rev-vdW-DF2 and 2% in HSE06. Against four of tungsten's fluorides, which also lack spin–orbit coupling, r²SCAN+rVV10 overbound by a mean 7% (0.9 eV). Removal energies haven't been checked against measurements, and aren't etch rates. They can jump by several eV between coverages, with how well the hole heals. Of about 1,600 whose remaining atoms another calculation also reached, a fifth were over 10% lower with the rest in its lowest known form. RPBE's removal energies can be far below the others'. In one test each on Si, TiN and HfO₂, relaxing the slabs in RPBE at its own volume raised them by 1, 5 and 19% (up to 0.65 eV), which closed under a fifth of that difference. A second search, twice as hard and from another seed, ended over 0.05 eV a cell above or below the first in 3 of 78 plain overlayers, and in 33 of 76 rebuilt layers. Those 33 differed by a median 3% of the mean reaction energy (0.04 eV), and four by over 10%. On the same structures and one k-point, VASP differed from our DFT code by a mean 0.7% in both 173 reaction energies (0.01 eV) and 100 removal energies (0.03 eV). Lower structures can still have been missed. A rebuilt layer's shift of levels depends on the structure that its search ended in, which all the methods share. In 76 such layers a second search moved it by a mean 22% (0.24 eV) in r²SCAN+rVV10, and by up to 2 eV, with a change of sign. It moved 78 plain overlayers' shifts by a mean 4%, and seven of those by 0.05 to 0.5 eV.", "lowest_structure_in_r²SCAN+rVV10": "Back bonds broken in the cell: 37. Added atoms that lie beneath a neighbour: 4. Atoms other than H, N, O, S and halogens that lie over 1.2 Å from the starting places that they best match: 14 Au (up to 1.7 Å). With so many moved, another matching of the atoms could give far fewer broken and new bonds. New bonds among the surface's own atoms: 12 Au–Au.", "reaction_energies_eV (negative is downhill)": [{"reaction": "1/2 N₂(g) → N(surface)", "mean_from_the_starting_surface": {"r²SCAN+rVV10": 2.22, "RPBE": 2.63, "rev-vdW-DF2": 2.22}, "methods_on_its_sign": "they agree", "mean_from_8_to_12_in_the_cell": {"r²SCAN+rVV10": 2.2, "RPBE": 2.53, "rev-vdW-DF2": 2.14}}, {"reaction": "N(g) → N(surface)", "mean_from_the_starting_surface": {"r²SCAN+rVV10": -2.57, "RPBE": -2.43, "rev-vdW-DF2": -2.94}, "methods_on_its_sign": "they agree"}, {"reaction": "NH₃(g) → N(surface) + 3/2 H₂(g)", "mean_from_the_starting_surface": {"r²SCAN+rVV10": 3.22, "RPBE": 3.43, "rev-vdW-DF2": 3.06}, "methods_on_its_sign": "they agree"}], "taking_off_an_atom": {"about": "The energy to take one atom of the surface into the gas, alone or with ligands from within 5 Å. PET-MAD-S ranked up to 12 unlike atoms that have enough within that reach, mostly with only their own and the nearest others, and DFT relaxed what the easiest of those left behind. That had no further search, so each value is an upper bound on its reaction's energy in this cell. A lone atom was taken from a modified site. Bonds and moves are net changes, since a like atom can drop into the hole. Only these products were tried.", "from_this_surface": [{"leaves_as": "Au(g)", "its_unpaired_electrons_in_r²SCAN+rVV10": 1, "energy_eV": {"r²SCAN+rVV10": 0.74, "RPBE": -1.28, "rev-vdW-DF2": 0.16}, "methods_on_the_sign": "they disagree, though the two with dispersion agree", "bonds_cut": {"Au–Au": 4, "Au–N": 2}, "net_bonds_gained_by_the_rest": {"Au–N": -3, "Au–Au": 1, "N–N": 1}, "atoms_tried": 10, "largest_move_of_the_rest_Å": 2.02}], "from_the_starting_surface": [{"leaves_as": "Au(g)", "its_unpaired_electrons_in_r²SCAN+rVV10": 1, "energy_eV": {"r²SCAN+rVV10": 4.23, "RPBE": 2.85, "rev-vdW-DF2": 3.81}, "methods_on_the_sign": "they agree", "bonds_cut": {"Au–Au": 8}, "atoms_tried": 1, "largest_move_of_the_rest_Å": 0.12}]}, "the_modified_layer": {"about": "All in r²SCAN+rVV10, as means over each group. For the surface's own atoms, two numbers are the values before and after the modification. Bonds are judged by distance. A back bond joins two of the starting surface's atoms, other than H and terminal groups, and counts as broken once it's 25% longer or another atom has gone into it. ICOHP (more negative for a stronger covalent bond, and not a bond energy) and the bond order ICOBI come from our DFT code's own, still provisional projection, and compare only between bonds of the same elements. Bader's charges are left out where their basins are in doubt. Löwdin's depend on the projection, and show only trends.", "added_atoms": [{"atoms": "4 N, bonded to 4 Au", "height_over_those_Å": 0.35, "Bader_charge_e": -0.85, "Löwdin_charge_e": -1.02, "N–Au": {"length_Å": 2.072, "range_Å": [2.01, 2.26], "ICOHP_eV": -3.18, "ICOBI": 0.42}}, {"atoms": "4 N, bonded to 3 Au", "height_over_those_Å": 0.76, "Bader_charge_e": -0.72, "Löwdin_charge_e": -0.87, "N–Au": {"length_Å": 1.98, "range_Å": [1.93, 2.01], "ICOHP_eV": -4.1, "ICOBI": 0.54}}, {"atoms": "4 N, bonded to 4 Au, with at least one of those over 0.6 Å above it", "height_over_those_Å": 0.09, "Bader_charge_e": -0.88, "Löwdin_charge_e": -1.03, "N–Au": {"length_Å": 2.029, "range_Å": [1.96, 2.11], "ICOHP_eV": -3.53, "ICOBI": 0.43}}], "lowest_and_highest_added_atom_over_the_starting_top_Å": [-0.1, 1.98], "mean_distance_to_the_nearest_like_added_atom_Å": {"N": 2.88}, "the_surface's_atoms": [{"atoms": "12 Au, bonded to 1 N of the added atoms", "rise_Å": 0.19, "Bader_charge_e": [0.01, 0.16], "change_of_Löwdin_charge_e": 0.18, "back_bonds_an_atom": {"before": 10.7, "kept": 8.8, "broken": 1.9, "new": {"Au": 0.7}}, "kept_back_bonds": {"to": "Au", "length_Å": [2.895, 3.004], "ICOHP_eV": [-0.66, -0.53], "ICOBI": [0.097, 0.081]}}, {"atoms": "8 Au, bonded to 2 N of the added atoms", "rise_Å": 0.93, "Bader_charge_e": [-0.05, 0.47], "change_of_Löwdin_charge_e": 0.6, "back_bonds_an_atom": {"before": 8.0, "kept": 5.9, "broken": 2.1, "new": {"Au": 0.8}}, "kept_back_bonds": {"to": "Au", "length_Å": [2.893, 3.055], "ICOHP_eV": [-0.73, -0.4], "ICOBI": [0.121, 0.068]}}, {"atoms": "4 Au, bonded to 4 N of the added atoms", "rise_Å": 0.27, "Bader_charge_e": [-0.04, 0.93], "change_of_Löwdin_charge_e": 1.09, "back_bonds_an_atom": {"before": 8.0, "kept": 6.0, "broken": 2.0}, "kept_back_bonds": {"to": "Au", "length_Å": [2.888, 3.144], "ICOHP_eV": [-0.67, -0.08], "ICOBI": [0.107, 0.02]}}], "broken_back_bonds_in_the_cell": 37, "the_cell's_net_and_summed_absolute_moments_μB": {"after": [0.87, 0.9]}}, "levels_eV": {"work_function_before_and_after": {"r²SCAN+rVV10": [5.12, 5.69], "RPBE": [4.85, 5.38], "rev-vdW-DF2": [5.31, 5.8]}, "its_change": {"r²SCAN+rVV10": 0.57, "RPBE": 0.53, "rev-vdW-DF2": 0.5}}, "other_structures": {"others_that_r²SCAN+rVV10_relaxed_to_within_0.01_to_0.2_eV_a_cell": 4, "some_with_other_sites_or_bonds (which needn't be the next lowest)": [{"r²SCAN+rVV10_energy_above_this_one_eV_a_cell": 0.01, "added_atoms": "8 N bonded to 4 Au, with at least one of those over 0.6 Å above it; 4 N bonded to 3 Au. Broken bonds of the surface's own: 36. New ones: 12."}, {"r²SCAN+rVV10_energy_above_this_one_eV_a_cell": 0.13, "added_atoms": "6 N bonded to 3 Au; 4 N bonded to 4 Au, with at least one of those over 0.6 Å above it; 2 N bonded to 4 Au. Broken bonds of the surface's own: 28. New ones: 8."}]}, "structure": {"about": "Relaxed in r²SCAN+rVV10, in Cartesian Å, and without its 46 deepest atoms.", "cell": [[11.597, 0.0, 0.0], [0.0, 11.597, 0.0], [0.0, 0.0, 28.0]], "added": ["N 8.20 0.00 12.16", "N 8.16 2.93 12.03", "N 8.16 8.66 12.03", "N 2.46 5.80 11.28", "N 11.48 5.80 10.53", "N 2.76 2.96 10.28", "N 2.76 8.63 10.28", "N 2.81 0.00 10.19", "N 0.04 0.00 10.14", "N 0.03 8.71 10.11", "N 0.03 2.88 10.11", "N 6.16 5.80 10.08"], "others": ["Au 6.92 10.17 11.56", "Au 6.92 1.43 11.56", "Au 9.82 0.00 11.04", "Au 9.82 8.76 11.00", "Au 9.82 2.83 11.00", "Au 7.14 7.32 10.99", "Au 7.14 4.28 10.99", "Au 9.45 5.80 10.86", "Au 4.78 0.00 10.79", "Au 4.78 2.93 10.79", "Au 4.78 8.67 10.79", "Au 4.33 5.80 10.78", "Au 1.29 7.26 10.66", "Au 1.29 4.34 10.66", "Au 1.43 10.14 10.24", "Au 1.43 1.46 10.24", "Au 8.62 1.45 8.64", "Au 8.62 10.14 8.64", "Au 8.66 4.32 8.49", "Au 8.66 7.27 8.49", "Au 6.17 0.00 8.35", "Au 11.28 5.80 8.28", "Au 6.12 8.75 8.28", "Au 6.12 2.84 8.28", "Au 3.19 8.60 8.17", "Au 3.19 3.00 8.17", "Au 2.90 5.80 8.13", "Au 3.27 11.60 8.12", "Au 11.11 0.00 8.09", "Au 11.23 8.67 8.06", "Au 11.23 2.93 8.06", "Au 5.87 5.80 8.03", "Au 1.46 10.17 6.21", "Au 1.46 1.43 6.21"]}, "run_times": ["r²SCAN+rVV10 relaxation of the starting surface in our DFT code, with other functionals' single points (80 atoms): 1,830 s on 16 vCPUs (AMD EPYC).", "r²SCAN+rVV10 relaxations of a gas in our DFT code, with other functionals' single points, 5 runs (1 to 4 atoms): 29 to 352 s each on 8 vCPUs (AMD EPYC, Intel Xeon).", "relaxations with the treatment undone, on the learned potential PET-MAD-S (1.6): 30 s on 32 vCPUs (AMD EPYC 9755).", "r²SCAN+rVV10 relaxations of the surfaces that products leave behind, in our DFT code, with other functionals' single points, 2 runs (79 to 91 atoms): 999 to 4,284 s each on 32 vCPUs (AMD EPYC, Intel Xeon 6975P-C).", "basin hopping on the learned potentials PET-MAD-XS and PET-MAD-S (1.6), 2 runs (92 atoms): 1,878 to 1,920 s each on 16 vCPUs (AMD EPYC).", "random changes to structures, with no calculation: 5 s on 4 vCPUs (AMD EPYC).", "relaxations with a learned potential, and not DFT, 3 runs (92 atoms): 1 to 30 s each on one shared H100.", "r²SCAN+rVV10 relaxations of a coverage's candidates in our DFT code, with other functionals' single points, 2 runs (92 atoms): 7,490 to 12,110 s each on 32 vCPUs (AMD EPYC, AMD EPYC 9755)."]}